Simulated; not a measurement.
{"formula": "MgB4", "space_group": "Pnma", "property": "relaxed structure and ground state", "method": {"name": "revPBE+D3", "program": "dft", "in_general": "The crystal is relaxed with density functional theory in a plane-wave PAW code, using revPBE+D3, with spin. That is revPBE, a GGA functional, with the D3(BJ) correction for dispersion forces. DFT starts from a learned potential's guess (PET-MAD or PET-OMat) where that lies near the starting structure, and from the starting structure too where the guess goes far. A few collinear magnetic orders are tried wherever a moment survives, and the relaxation keeps the starting symmetry unless such an order lowers it. All this is at 0 K, for perfectly ordered crystals, without zero-point energy, spin–orbit coupling or a Hubbard U."}, "values": {"volume_Å3_per_atom": 8.59, "density_g_per_cm3": 2.61, "formation_energy_eV_per_atom": -0.183, "band_gap_eV": 0.38, "least_direct_gap_eV": 0.86, "magnetic_order": "none"}, "structure": {"cell": {"a": 5.356, "b": 4.345, "c": 7.382}, "sites": [["Mg", "4c", 0.0529, 0.25, 0.1385], ["B", "4c", 0.0551, 0.25, 0.6463], ["B", "4c", 0.2197, 0.25, 0.8458], ["B", "8d", 0.1351, 0.0579, 0.437]], "relaxed_in": "revPBE+D3", "starting_structure": "a measured one from the Crystallography Open Database", "before_relaxation": {"space_group": "Pnma", "cell": {"a": 5.464, "b": 4.428, "c": 7.472}, "sites": [["Mg", "4c", 0.051, 0.25, 0.136], ["B", "4c", 0.059, 0.25, 0.646], ["B", "4c", 0.225, 0.25, 0.843], ["B", "8d", 0.13, 0.058, 0.434]]}}, "measured": ["Measured at an unlisted temperature: a = 5.464 Å, b = 4.428 Å and c = 7.472 Å (Comptes Rendus Hebdomadaires des Seances de l'Academie des Sciences, Serie C, Sciences Chimiques 275, 41, 1972; COD 1511477). The relaxed volume is 5.0% smaller. In the measured cell, the relaxed fractional coordinates put every atom within 0.04 Å of its measured place."], "notes_on_the_results": {"notes": ["Relaxed MgB₄: space group Pnma, 20 atoms in the primitive cell, 8.59 Å³ per atom, 2.61 g/cm³", "Neighbours: Mg has 11 B at 2.34 to 2.75 Å [2 more B at 2.92 Å]. B1 has 6 B at 1.72 to 1.81 Å and 2 Mg at 2.75 Å. B2 has 4 B (2 at 1.69, 1 at 1.72 and 1 at 1.80 Å) and 3 Mg (1 at 2.34 and 2 at 2.62 Å). B3 has 5 B at 1.67 to 1.81 Å and 3 Mg (1 at 2.40, 1 at 2.45 and 1 at 2.61 Å). The shortest Mg–Mg distance is 3.04 Å.", "Formation energy: −0.183 eV per atom, from hcp Mg (space group P6_3/mmc) and α-rhombohedral B (space group R-3m).", "Magnetism: no moments survive from a start with parallel spins.", "Band gap (revPBE+D3): 0.38 eV, indirect, from Γ to a point near k = (0.29, 0, 0.4). The least direct gap is 0.86 eV, at a point near k = (0, 0, 0.18). Here k is in the reciprocal axes of the conventional cell."]}, "run_times": {"this_calculation": ["revPBE+D3 single point, 2 runs (20 atoms): 6 s (48 k-points, spin-polarised) and 17 s (224 k-points) on 4 vCPUs (AMD EPYC).", "revPBE+D3 relaxation (20 atoms, 96 k-points, 9 steps): 19 s on 4 vCPUs (AMD EPYC).", "revPBE+D3 single point with band energies (20 atoms, 120 k-points, bands at 150 k-points): 5 s on 16 vCPUs (AMD EPYC).", "revPBE+D3 single point with band energies (20 atoms, 120 k-points, bands at 21 k-points): 6 s on 4 vCPUs (AMD EPYC).", "s-dftd3, D3 dispersion energies at several volumes (20 atoms): 1 s on 4 vCPUs (AMD EPYC).", "Together these used 4.6 vCPU-minutes."]}}